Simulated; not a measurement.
{"material": "amorphous Al₄₂Si₃₂Ba₂₆ oxide", "family": "silicate glasses and oxynitrides", "design": {"base": "Al", "second": "Si", "second_percent": 32, "third": "Ba", "third_percent": 26, "fourth": null, "fourth_percent": 0, "nitrogen": 0}, "nominal_atomic_percent": {"Al": 16.6, "Ba": 10.28, "O": 60.47, "Si": 12.65}, "method": "One cell of this glass, which learned potentials quenched from the melt and DFT then relaxed. One cell's values scatter about the glass's. Springs kept the hot anions from pairing. So fast a quench leaves more disorder than a real glass has, and the composition may really crystallise or unmix. VASP then calculated the cells in r²SCAN+rVV10 at one k-point, without spin. A cell counts as relaxed if no force is over 0.15 eV/Å. A learned potential proposes how the ions follow a strain or a field, and directions in which it slides are pinned. That can leave one cell's modulus a fifth too high. The moduli are Voigt's averages, an upper bound. Neighbours are counted within 1.32 times the cation's usual distance to its three nearest anions, and their means are over the cations. The mean bond length averages each kind of bond's median. The formation energy is from the elements' crystals and molecules, whose runs had their own cutoff and k-meshes, with no correction. The electrons' responses are plain r²SCAN's. The spectrum is of independent electrons on a finer mesh, with the empty bands raised by HSE06's shift. Tauc's line is fitted where α is 30,000 to 200,000 per cm, and no gap is given where it ends well below the cells' lowest transitions. The index is at 633 nm, from ε∞ in a finite field, with that spectrum's dispersion.", "check_against_measurements": {"summary": "Against measurements on dense films and bulk glasses of oxides and oxynitrides, this method's mean error, and its root-mean-square error in a change, were: density 1% low and 5% (45 cases); Young's modulus 18% low and 21% (29 cases); index 1% high and 3% (34 cases); dielectric constant κ 3% low and 37% (76 cases); Tauc gap 13% low and 23% (31 cases, and 1 with no value). Over amorphous materials of all sorts, they were 1% high and 2% for 50 bond lengths, and 1% high and 13% for 53 coordination numbers. No formation energy or thermal conductivity was compared.", "properties": {"density": {"bar": "met", "least_change_taken_as_resolved": "12%"}, "Young's modulus": {"bar": "missed, with an error in a change of 21% (23% among films), against a bar of 11% and 64% for predicting no change", "least_change_taken_as_resolved": "26%"}, "refractive index": {"bar": "missed, with an error in a change of 4.1% among films, against a bar of 3.5% and 19% for predicting no change", "least_change_taken_as_resolved": "7%"}, "dielectric constant κ": {"bar": "missed, with an error in a change of 37% (45% among films), against a bar of 15% and 90% for predicting no change", "least_change_taken_as_resolved": "57%"}, "Tauc gap": {"bar": "missed, with an error in a change of 23%, against a bar of 9% and 39% for predicting no change", "least_change_taken_as_resolved": "26%"}, "mean bond length": {"bar": "missed, with an error in a change of 2.7% among films, against a bar of 2% and 22% for predicting no change", "least_change_taken_as_resolved": "4%"}, "mean coordination number": {"bar": "missed, with an error in a change of 13% (15% among films), against a bar of 10% and 69% for predicting no change", "least_change_taken_as_resolved": "17%"}}}, "atoms_in_the_cell": {"Al": 16, "Ba": 10, "O": 58, "Si": 12}, "density_g_per_cm3": 3.637, "youngs_modulus_gpa": 76.026, "mean_coordination": 5.158, "mean_bond_length_angstrom": 2.207, "formation_energy_ev_per_atom": -3.186, "bulk_modulus_gpa": 58.239, "shear_modulus_gpa": 29.641, "failures": [], "structure_from_the_learned_potential": {"cubic_cell_side_angstrom": 11.223, "positions_angstrom": {"Al": [[2.789, 6.643, 2.117], [0.56, 4.978, 7.52], [2.185, 9.04, 7.963], [1.182, 7.016, 5.978], [0.628, 6.771, 9.203], [7.709, 10.317, 7.438], [9.397, 5.332, 11.094], [5.87, 3.759, 8.085], [7.408, 9.573, 2.099], [10.201, 9.334, 9.328], [3.463, 10.625, 10.096], [8.984, 0.026, 11.176], [10.348, 10.892, 2.671], [3.13, 4.103, 6.32], [9.699, 0.694, 5.421], [2.203, 9.695, 1.676]], "Ba": [[5.856, 5.906, 0.414], [8.836, 2.509, 8.68], [7.987, 4.674, 5.106], [2.773, 3.193, 10.369], [2.092, 1.845, 3.612], [5.243, 8.461, 4.231], [10.679, 7.575, 2.327], [9.149, 8.308, 5.585], [5.721, 1.021, 6.037], [5.289, 7.625, 7.647]], "O": [[0.519, 1.553, 8.43], [4.841, 0.342, 10.493], [10.952, 3.52, 7.043], [2.666, 8.295, 2.576], [3.545, 9.93, 8.502], [8.913, 9.426, 10.621], [2.861, 9.264, 11.184], [1.865, 5.332, 6.328], [8.867, 3.323, 2.431], [9.872, 10.578, 4.318], [6.953, 3.258, 6.82], [8.041, 6.356, 7.099], [0.117, 6.723, 7.46], [10.511, 11.103, 10.065], [8.131, 4.119, 0.087], [6.871, 8.623, 0.673], [9.132, 9.457, 7.97], [0.498, 10.032, 1.968], [10.866, 7.874, 10.035], [8.732, 6.849, 0.473], [7.562, 0.583, 10.315], [6.618, 5.12, 8.956], [7.77, 8.418, 3.331], [2.018, 0.443, 10.178], [4.71, 7.61, 10.064], [6.72, 9.382, 6.315], [4.689, 3.632, 0.802], [0.727, 9.992, 8.445], [8.473, 0.509, 6.649], [6.331, 11.072, 8.283], [5.93, 10.485, 2.459], [2.189, 2.595, 6.524], [4.218, 11.031, 4.365], [8.859, 10.623, 1.673], [0.151, 1.094, 5.874], [4.252, 6.003, 2.822], [1.627, 3.304, 1.399], [3.245, 11.07, 1.942], [5.915, 4.018, 3.12], [5.627, 5.886, 5.034], [6.857, 2.195, 1.359], [7.539, 7.431, 9.503], [2.882, 6.575, 0.354], [3.761, 3.991, 4.673], [4.237, 4.162, 7.644], [2.207, 7.651, 9.199], [9.35, 1.78, 0.319], [9.301, 2.282, 4.69], [5.908, 2.321, 9.144], [4.76, 1.722, 2.756], [10.807, 1.359, 2.724], [0.065, 7.229, 4.714], [9.29, 5.366, 9.313], [1.382, 5.746, 2.515], [11.169, 3.823, 3.361], [10.755, 4.994, 0.896], [2.374, 8.209, 6.466], [1.016, 5.042, 9.209]], "Si": [[0.699, 0.189, 9.303], [0.675, 2.181, 6.909], [8.032, 8.11, 10.918], [3.212, 7.754, 10.528], [4.84, 4.995, 3.964], [5.516, 2.898, 1.93], [0.652, 4.427, 1.946], [6.126, 0.763, 9.618], [8.315, 2.796, 0.992], [4.595, 0.078, 2.826], [7.953, 6.047, 8.649], [10.039, 2.641, 3.306]]}}, "structure_relaxed_by_dft": {"cubic_cell_side_angstrom": 11.191, "positions_angstrom": {"Al": [[2.793, 6.629, 2.131], [0.556, 4.943, 7.472], [2.168, 8.986, 7.91], [1.16, 6.973, 5.925], [0.619, 6.712, 9.18], [7.652, 10.324, 7.429], [9.364, 5.319, 11.075], [5.866, 3.768, 8.08], [7.383, 9.545, 2.118], [10.151, 9.275, 9.337], [3.442, 10.594, 10.038], [8.937, 0.006, 11.144], [10.337, 10.866, 2.633], [3.142, 4.096, 6.338], [9.715, 0.678, 5.379], [2.213, 9.677, 1.651]], "Ba": [[5.833, 5.858, 0.4], [8.817, 2.496, 8.67], [8.034, 4.698, 5.109], [2.773, 3.164, 10.346], [2.094, 1.845, 3.639], [5.192, 8.445, 4.263], [10.621, 7.565, 2.304], [9.124, 8.327, 5.606], [5.958, 1.093, 5.72], [5.284, 7.546, 7.62]], "O": [[0.436, 1.516, 8.38], [4.8, 0.375, 10.408], [10.886, 3.506, 6.983], [2.712, 8.294, 2.563], [3.529, 9.856, 8.471], [8.911, 9.368, 10.668], [2.853, 9.234, 11.134], [1.856, 5.303, 6.275], [8.836, 3.323, 2.401], [9.875, 10.534, 4.278], [6.946, 3.263, 6.81], [8.048, 6.362, 7.08], [0.117, 6.689, 7.432], [10.472, 11.041, 10.055], [8.091, 4.111, 0.071], [6.815, 8.609, 0.696], [9.04, 9.44, 8.017], [0.506, 9.996, 1.928], [10.829, 7.81, 10.028], [8.662, 6.805, 0.51], [7.513, 0.494, 10.253], [6.608, 5.142, 8.926], [7.751, 8.38, 3.339], [1.998, 0.442, 10.113], [4.698, 7.553, 10.032], [6.695, 9.358, 6.306], [4.641, 3.618, 0.855], [0.704, 9.93, 8.408], [8.504, 0.484, 6.609], [6.287, 0.041, 8.134], [5.927, 10.473, 2.501], [2.185, 2.613, 6.589], [4.147, 10.973, 4.354], [8.82, 10.607, 1.685], [0.194, 1.105, 5.799], [4.239, 5.977, 2.863], [1.627, 3.299, 1.422], [3.247, 11.068, 1.887], [5.939, 4.005, 3.143], [5.642, 5.868, 5.068], [6.823, 2.171, 1.355], [7.52, 7.422, 9.493], [2.853, 6.557, 0.365], [3.798, 3.946, 4.704], [4.235, 4.212, 7.669], [2.191, 7.602, 9.158], [9.291, 1.765, 0.275], [9.244, 2.245, 4.651], [5.943, 2.419, 9.231], [4.776, 1.714, 2.823], [10.782, 1.366, 2.682], [0.01, 7.168, 4.684], [9.284, 5.366, 9.297], [1.377, 5.752, 2.534], [11.119, 3.828, 3.372], [10.725, 4.993, 0.904], [2.347, 8.166, 6.406], [1.018, 4.985, 9.163]], "Si": [[0.668, 0.163, 9.262], [0.661, 2.175, 6.884], [7.983, 8.081, 10.924], [3.195, 7.718, 10.486], [4.858, 4.973, 3.993], [5.502, 2.886, 1.961], [0.653, 4.43, 1.961], [6.096, 0.819, 9.556], [8.271, 2.783, 0.97], [4.561, 0.07, 2.826], [7.949, 6.052, 8.631], [10.003, 2.635, 3.279]]}}, "run_times": ["melt and quench on the learned potential PET-MAD-S 1.6 (with VASP's single points, to correct its pressure), 6 runs (96 to 99 atoms): 7,334 to 8,223 s each on 4 vCPUs (AMD EPYC).", "r²SCAN+rVV10 relaxation in VASP, 6 runs (96 to 99 atoms): 378 to 1,042 s each on 16 vCPUs (AMD EPYC).", "r²SCAN response to a field in VASP, 4 runs (96 to 99 atoms): 1,078 to 1,795 s each on 16 vCPUs (AMD EPYC, Intel Xeon).", "r²SCAN+rVV10 force constants in VASP, 4 runs (96 to 99 atoms): 557 to 818 s each on 16 vCPUs (AMD EPYC).", "r²SCAN+rVV10 elastic constants in VASP, 6 runs (96 to 99 atoms): 843 to 1,410 s each on 16 vCPUs (AMD EPYC, Intel Xeon).", "HSE06 levels in VASP, 4 runs (96 to 99 atoms): 172 to 300 s each on 16 vCPUs (AMD EPYC).", "r²SCAN optical spectrum in VASP, 4 runs (96 to 99 atoms): 605 to 1,275 s each on 16 vCPUs (AMD EPYC).", "r²SCAN response to a field in VASP (again, by damped steps, as the Born charges had missed their sum rule) (96 atoms): 2,307 s on 16 vCPUs (AMD EPYC)."]}